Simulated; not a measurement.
{"formula": "PtScF6", "space_group": "P-1", "property": "band gap", "method": {"name": "HSE06, without phonons or spin–orbit coupling", "program": "dft", "known_error": "In our one test on a magnet of a 4d or 5d metal HSE06's gap was about 2 eV wider than the measured one, and in 44 magnetic insulators of 3d metals it missed by 0.7 eV on average."}, "notes": ["Whether the gap is direct is judged in the zone of the magnetic cell, which is twice as large as the crystal's primitive cell and folds its bands.", "Excitations within a partly filled d shell can absorb light far below this gap.", "Spin–orbit coupling, which is left out, may change this gap.", "The remaining notes are on the crystal's structure and ground state.", "The magnetic orders were compared without spin–orbit coupling, which is strong on Pt, and can change which is lowest.", "r²SCAN can choose the wrong magnetic order, or give one to a crystal that really has none."], "structure": {"cell": {"a": 5.12, "b": 5.118, "c": 5.557, "alpha": 63.66, "beta": 89.53, "gamma": 61.51}, "sites": [["Pt", "1a", 0, 0, 0], ["Sc", "1f", 0.5, 0, 0.5], ["F", "2i", 0.1168, 0.1323, 0.2464], ["F", "2i", 0.2369, 0.149, 0.7485], ["F", "2i", 0.4112, 0.4688, 0.2664]], "relaxed_in": "r²SCAN", "starting_structure": "a calculated one from the Alexandria database"}, "values": {"band_gap_eV": 3.19, "gap_type": "indirect, but nearly direct", "least_direct_gap_eV": 3.22, "band_gap_with_spin_orbit_eV": null, "sizes_of_the_largest_moments_within_atomic_spheres_μB": {"Pt": 0.57}}, "ground_state": {"method": "r²SCAN", "program": "dft", "energy_above_hull_meV_per_atom": 81, "band_gap_eV": 1.63, "band_gap_with_spin_orbit_eV": 1.53, "magnetic_order": "antiferromagnetic"}, "notes_on_the_results": {"notes": ["HSE06 with spin–orbit coupling isn't set up here for magnets. The change that the coupling makes in r²SCAN would leave a gap of 3.09 eV, but what it does to this partly filled shell there needn't hold in HSE06."]}, "run_times": {"this_property": ["HSE06 single point with band energies (16 atoms, 32 k-points, bands at 2 k-points, spin-polarised): 56 s on 16 vCPUs (AMD EPYC)."]}}